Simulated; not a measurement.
{"formula": "HgCd2O3", "space_group": "Imm2", "property": "surface energy and work function", "of": {"face": "(0 1 0)", "terminations": ["HgO, with CdO at 1.84 Å beneath it as cut", "CdO, with CdO at 1.76 Å beneath it as cut"]}, "method": {"name": "r²SCAN on a slab", "program": "dft", "known_error": "In our r²SCAN tests, work functions were 0.2 eV too low on average and up to 0.7 (37 faces of 16 crystals), and five elements' mean surface energies within 21% of measurement; compounds' are untested."}, "notes": ["The surface stress is rough: in our test on one face of a metal, it went from 0.8 to 1.9 N/m with the mesh and the thickness.", "The cut breaks 5.4 Cd–O (2.19 Å) and 5.4 Hg–O (2.26 Å) bonds per nm², for the two new faces together.", "The slab's two sides differ, so its energy and stress are their means, and any pair of numbers is in the order of the terminations.", "The slab is bare and stoichiometric. A learned potential (PET-OMat) chose its cut and starting positions, from which r²SCAN relaxed it, with its middle held. A reconstruction may have been missed, and no other thickness was tried.", "The values leave out spin–orbit coupling.", "The remaining notes are on the crystal's structure and ground state.", "The ground state's two gaps alone don't show whether spin–orbit coupling has inverted the bands."], "caution": "Some of these results are doubtful; see the notes after them.", "structure": {"cell": {"a": 3.616, "b": 10.871, "c": 5.12}, "sites": [["Hg", "2a", 0, 0, 0], ["Cd", "4d", 0, 0.3329, 0.0072], ["O", "2b", 0, 0.5, 0.7689], ["O", "4d", 0, 0.1714, 0.7496]], "relaxed_in": "r²SCAN", "starting_structure": "a calculated one from the Alexandria database", "slab": {"atoms": 36, "thickness_A": 16.3, "surface_cell": {"a": 6.27, "b": 6.27, "gamma": 70.5}}}, "values": {"mean_surface_energy_J_per_m2": 0.61, "work_function_eV": null, "mean_tensile_surface_stress_averaged_over_directions_N_per_m": -0.5, "outer_atoms_move_out_from_slab_middle_A": [{"O": {"least": -0.66, "greatest": 0.1}, "Hg": {"least": -0.76, "greatest": -0.16}}, {"O": 0.01, "Cd": -0.28}]}, "ground_state": {"method": "r²SCAN", "program": "dft", "energy_above_hull_meV_per_atom": 136, "magnetic_order": "none"}, "notes_on_the_results": {"notes": ["The crystal has next to no gap, but the slab has one of 0.23 eV, and its Fermi level is taken at the middle of that. So its levels are unreliable, and aren't given as values.", "Relaxing doubles the face's cell.", "It moves Hg atoms by up to 1.3 Å, so the values are of a face that has rearranged, and may no longer end as it was cut.", "The remaining notes are on the crystal's structure and ground state.", "Another structure of this formula, one from Alexandria in space group R-3m, lies 130 meV per atom below the crystal.", "The ground state's bands, in r²SCAN, touch or overlap only slightly, and that functional can close a real gap."]}, "run_times": {"this_property": ["The learned potential PET-OMat, first guess at the structure, which DFT may not use (6 atoms): 9 s on 4 vCPUs (AMD EPYC).", "The learned potential PET-OMat, screening and relaxations of candidate slabs, 3 runs (at most 112 atoms): from 95 s (1 face) to 7.7 min (14 faces) on 16 vCPUs (AMD EPYC), summing to 11 min.", "r²SCAN relaxation in a fixed cell, 4 runs (cell with vacuum): from 35 s (18 atoms, 60 k-points, 6 steps) to 5.6 min (60 atoms, 24 k-points, 13 steps) on 16 vCPUs (AMD EPYC), summing to 11 min.", "r²SCAN single point, 7 runs: from 41 s (12 atoms, 972 k-points) to 4.1 min (60 atoms, 54 k-points, cell with vacuum) on 16 vCPUs, summing to 12 min.", "r²SCAN single point (6 atoms, 1,890 k-points): 1.9 min on 4 vCPUs (Intel Xeon).", "r²SCAN single point with band energies, 3 runs (cell with vacuum): from 2.0 min (36 atoms, 81 k-points, bands at 20 k-points) to 3.8 min (60 atoms, 54 k-points, bands at 17 k-points) on 16 vCPUs (AMD EPYC), summing to 8.0 min.", "Together these used 11 vCPU-hours.", "These runs were for 4 cuts of its faces together."]}}